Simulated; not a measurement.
{"title": "Diffusion of La through ScAl, by Al vacancies", "series": ["Guests in ScAl, on the Al site", "La in intermetallic compounds, on a host atom's site"], "method": "Plane-wave PAW DFT in our DFT code, in a neutral periodic cell of the ideal crystal, of fixed size, at 0 K, with no zero-point energy or spin–orbit coupling. The learned potential PET-OMat-S 1.0 proposed starting structures, and gives none of the values. r²SCAN relaxed them with quicker settings: a 2×2×2 k-mesh, a smearing of 0.2 eV, coarser grids, larger cores for a host's late metals, and plane waves that fade out around 390 eV. r²SCAN's energies are single points at those structures, on a 5×5×5 mesh (interpolated from a coarser one) with that cutoff at 390 eV and a search for lower electronic and magnetic states, and are extrapolated from a smearing of 0.1 eV to none. PBEsol, RPBE and optB86b-vdW gave single points on the coarse mesh, with spin only where r²SCAN has moments and with those structures stretched to each one's own lattice, and take r²SCAN's correction for the mesh.", "search": "The potential found 13 forms and tried 70 paths between them. r²SCAN then made 13 relaxations, screened the saddles that could matter by single points, and made 6 climbing-image elastic bands, from bent starts. No saddle's vibrations were calculated. The search allows one vacancy, within 6.1 Å of the guest, and at most one host atom on a wrong site, so it leaves out clusters of vacancies. This is diffusion through the perfect lattice, while in a real film grain boundaries are often much faster.", "definitions": "The migration barrier is the highest saddle of the lowest path found on which the guest can travel without end, over the defect's lowest form. The pair has to travel as a whole, so the vacancy must also get round the guest, or leave it and come back. A binding energy is positive where the two attract. The activation energies are the highest saddle over the lone guest on its site, with and without the cost of making the vacancy, and hold at low temperature while few guests are paired. But where a vacancy costs less than the binding energy, most guests on these sites are paired in equilibrium, so the one with equilibrium vacancies counts from the pair, and equals the migration barrier. Clusters aren't allowed for. A guest that prefers another sort of site has to pay that difference too. A removed host atom goes to a reservoir at either of two limits. Each is where the host meets that pure element (hexagonal close-packed Sc; face-centred cubic Al) or, if that comes first, where the other element's vacancies cost nothing. Each method has its own limits, which are named as in r²SCAN. These are outer bounds, which ignore antisites, the host's other compounds and any that the guest would form. A relaxation volume is by how much the defect would swell a free crystal, and directions are on the conventional cell's three axes.", "known_errors": "Against measurements, the main method's activation energies with equilibrium vacancies, taken at a pure element's chemical potential or midway between the two and not at these records' narrower limits, were 51% off on average (2.25 eV, and at worst 101% too high, for Mo in MoSi₂) for 10 cases in TiC, ZrC, NbC, NiAl, MoSi₂, TiSi₂, CoSi₂ and TiN, and 9 were too high. That misses our mark for the values. The other functionals erred alike. The cell's size and the search's limits explain a part. The rest, which wasn't tested, is probably that real samples are off stoichiometry, and diffuse by clusters of defects or along boundaries. So diffusion in a real film may be many decades faster. The barrier wasn't checked apart from the other terms. In tests, a final mesh 1.6 times as dense moved 9 barriers by 0.01 eV on average (0.4% of their size, and 0.03 eV at most), and 21 vacancies' formation energies by 0.03 eV on average (1.4% of their size, and 0.13 eV at most). Cells of twice the size moved 14 barriers by 0.09 eV on average (3.0% of their size, and 0.39 eV at most), and 12 vacancies' formation energies by 0.07 eV on average (2.3% of their size, and 0.29 eV at most). VASP in our DFT code's place moved 7 barriers by 0.01 eV on average (0.3% of their size, and 0.02 eV at most), and 4 vacancies' formation energies by 0.01 eV on average (0.3% of their size, and 0.02 eV at most). The search can miss a lower path or form. Of 53 routes that a test searched again, twice as hard and with other potentials, 4 ended with a saddle or a resting form over 0.1 eV lower, and 2 with one that much higher, by up to 23% of the barrier. Binding energies are less sure in proportion. The denser mesh moved 7 of them by 0.03 eV on average (9% of their size, and 0.06 eV at most), and the larger cells moved 10 by 0.04 eV (10%, and 0.14 eV at most).", "doubts": ["Some of these results are doubtful; see the notes after them."], "host": {"name": "ScAl", "structure": "CsCl type", "space_group": "Pm-3m (221)", "r²SCAN lattice constants, Å": [3.371, 3.371, 3.371], "r²SCAN bulk modulus, GPa": 81, "supercell": "108 sites, at least 14.3 Å from their images", "formation energy, eV per atom": {"r²SCAN": -0.49, "PBEsol": -0.47, "RPBE": -0.43, "optB86b-vdW": -0.48}, "r²SCAN mean Bader charges, e": {"Sc": 1.28, "Al": -1.28}, "r²SCAN chemical potentials, in eV from the pure elements'": {"Sc-rich": {"Sc": 0.0, "Al": -0.98}, "Al-rich": {"Sc": -0.98, "Al": 0.0}}}, "values": {"migration barrier, eV": {"PBEsol": 3.03, "RPBE": 2.8, "optB86b-vdW": 2.9}, "vacancy's formation energy, eV": {"against pure Al": {"r²SCAN": 1.44, "PBEsol": 1.51, "RPBE": 1.24, "optB86b-vdW": 1.44}, "Sc-rich": {"r²SCAN": 0.45, "PBEsol": 0.58, "RPBE": 0.38, "optB86b-vdW": 0.49}, "Al-rich": {"r²SCAN": 1.44, "PBEsol": 1.51, "RPBE": 1.24, "optB86b-vdW": 1.44}}, "activation energy with equilibrium vacancies, eV": {"Sc-rich": {"PBEsol": 3.03, "RPBE": 2.8, "optB86b-vdW": 2.9}, "Al-rich": {"PBEsol": 3.52, "RPBE": 2.91, "optB86b-vdW": 3.28}}, "r²SCAN binding energy of a pair 5.84 Å apart, partly with the quicker settings, eV": 0.21, "the path's highest hop that moves the guest": {"in which": "an atom of Sc moves 2.88 Å", "its top over the lowest pair, eV": {"r²SCAN": 2.03, "PBEsol": 1.75, "RPBE": 1.87, "optB86b-vdW": 1.78}}, "directions": "That barrier is for travel in all three dimensions."}, "rates": {"about": "Each is log₁₀ of a rate in s⁻¹, as ν exp(−E/kT) with that functional's energy. ν is 6.7 THz, the frequency in a sine-shaped well of the limiting hop's r²SCAN height, length and mass. That leaves out the entropy and the number of equivalent hops, which can add two or more decades, and an error of 0.1 eV is 0.75 decades at 400 °C.", "one pair's passages over the highest saddle": {"100 °C": {"r²SCAN": -30.3, "PBEsol": -28.1, "RPBE": -25.0, "optB86b-vdW": -26.3}, "400 °C": {"r²SCAN": -11.1, "PBEsol": -9.9, "RPBE": -8.2, "optB86b-vdW": -8.9}, "800 °C": {"r²SCAN": -2.2, "PBEsol": -1.4, "RPBE": -0.3, "optB86b-vdW": -0.8}}}, "the lowest form, in r²SCAN": {"form": "The guest is on a site of Sc, 0.15 Å from its centre. Empty or shared site: Al (2.8 Å from the guest). An atom of Sc (2.9 Å from the guest) stands on a site of Al.", "guest's nearest atoms' distances, Å": {"Sc": [2.89, 3.24, 3.24, 3.38, 3.41, 3.51, 3.52], "Al": [2.99, 2.99, 3.03, 3.11, 3.14, 3.14]}, "guest's Bader charge, e": 0.58, "guest's Bader volume, Å³": 24.8, "guest's moment, μB": 0.04, "relaxation volume, Å³": 21.6, "atoms around the guest (x y z from it, Å)": "Sc 1.73 1.56 1.72; Al -1.58 1.73 1.86; Al 1.87 1.73 -1.58; Al -1.69 -1.86 -1.70; Al 1.85 -1.70 1.84; Al -1.71 -1.87 1.85; Al 1.86 -1.87 -1.71; Sc -3.24 -0.03 0.08; Sc 0.08 -0.03 -3.24; Sc -0.02 3.38 -0.02; Sc 0.10 -3.40 0.10"}, "the highest saddle, in r²SCAN": {"on a hop in which": "an atom of Al moves 3.56 Å", "that atom's nearest atoms' distances, Å": {"Sc": [2.59, 2.66, 2.75], "La": [2.86], "Al": [3.35]}, "guest's nearest atoms' distances, Å": {"Al": [2.86, 3.06, 3.06, 3.1, 3.11, 3.17], "Sc": [2.87, 3.31, 3.33, 3.35, 3.41, 3.46]}, "guest's Bader charge, e": 0.55, "guest's Bader volume, Å³": 24.7, "guest's moment, μB": 0.0, "relaxation volume, Å³": 34.4, "atoms around the guest (x y z from it, Å)": "Al 2.14 1.89 0.14; Sc 1.67 -1.75 -1.54; Al -1.66 -1.79 -1.84; Al 1.78 -1.83 1.69; Al -1.81 1.73 1.83; Al -1.82 1.86 -1.71; Al -1.82 -1.72 1.95; Sc -3.31 -0.05 0.00; Sc 0.10 0.06 3.33; Sc -0.04 0.17 -3.34; Sc -0.17 -3.41 0.16; Sc -0.11 3.45 0.07"}, "path": {"about": "Energies here are r²SCAN's with the quicker settings, over form A, which is the lowest with the final ones. These hops can be repeated without end, and each round advances the guest by 2.38 Å along [1 0 -1] on average.", "forms": {"A": {"energy, eV": 0.0, "form": "The guest is on a site of Sc, 0.15 Å from its centre. Empty or shared site: Al (2.8 Å from the guest). An atom of Sc (2.9 Å from the guest) stands on a site of Al."}, "B": {"energy, eV": 0.32, "form": "The guest is on a site of Sc, 0.31 Å from its centre. Empty or shared site: Al (2.6 Å from the guest). An atom of Sc (2.8 Å from the guest) stands on a site of Al."}, "C": {"energy, eV": 0.59, "form": "The guest lies off the sites, 0.87 Å from the nearest. Empty or shared sites: Al (0.9 Å from the guest), Sc (2.1 Å from the guest). An atom of Sc (2.9 Å from the guest) stands on a site of Al."}, "D": {"energy, eV": 1.47, "form": "The guest is on a site of Al, 0.16 Å from its centre. Empty site: Al (3.5 Å from the guest)."}, "E": {"energy, eV": 0.84, "form": "The guest lies off the sites, 0.89 Å from the nearest. Empty sites: Al (0.9 Å from the guest), Al (2.5 Å from the guest)."}}, "hops": [{"from": "A", "to": "B", "in which": "an atom of Al moves 3.56 Å", "top, eV": 3.14}, {"from": "B", "to": "C", "in which": "the guest moves 1.75 Å", "top, eV": 0.82}, {"from": "C", "to": "D", "in which": "an atom of Sc moves 2.88 Å", "top, eV": 1.96}, {"from": "D", "to": "E", "in which": "the guest moves 1.05 Å", "top, eV": 1.47}, {"from": "E", "to": "E", "in which": "the guest moves 1.6 Å", "top, eV": 1.29}, {"from": "E", "to": "D", "in which": "the guest moves 1.05 Å", "top, eV": 1.47}, {"from": "D", "to": "C", "in which": "an atom of Sc moves 2.88 Å", "top, eV": 1.96}, {"from": "C", "to": "B", "in which": "the guest moves 1.75 Å", "top, eV": 0.82}, {"from": "B", "to": "A", "in which": "an atom of Al moves 3.56 Å", "top, eV": 3.14}]}, "notes_on_the_results": {"doubts": ["With the highest saddle the whole cell distorts (its far half by 0.16 Å), so that energy may depend much on the cell's size.", "In r²SCAN the guest and a vacancy on the Al sites still attract by 0.21 eV when 5.84 Å apart. If that comes from the cell's size, that site's solution, binding and activation energies are off by up to as much.", "A host atom's hop limits the path, and atoms can take wrong sites well under its top. Cycles with two host atoms on wrong sites weren't tried, so the barrier is an upper bound.", "The host's atoms are arranged otherwise in the lowest pair than round the lone vacancy. The other methods take r²SCAN's choice for each, which may itself make their binding energies differ."]}, "run_times": ["r²SCAN relaxation of the perfect supercell, in our DFT code (108 atoms): 83 s on 16 vCPUs (AMD EPYC).", "r²SCAN single points at the full cutoff, on the fine mesh with a search for lower electronic states, and on the coarse mesh, in our DFT code, 9 runs (107 to 108 atoms): 26 to 57 s each on one H100.", "single points in PBEsol, RPBE, optB86b-vdW, in our DFT code, 4 runs (107 to 108 atoms): 12 to 99 s each on one H100.", "relaxations of a reference crystal or molecule in each functional, in our DFT code, 8 runs (1 to 4 atoms): 5 to 22 s each on 8 vCPUs (AMD EPYC, Intel Xeon).", "a search for forms and paths with the learned potential PET-OMat-S 1.0, which only proposes structures (107 atoms): 596 s on 8 vCPUs (AMD EPYC).", "a stretch of the search for the lowest path, which is many r²SCAN relaxations and elastic bands, in our DFT code (107 atoms): 125 s on one H100.", "a search for single sites' forms with the learned potential PET-OMat-S 1.0, which only proposes structures, 2 runs (107 to 108 atoms): 45 to 127 s each on 4 vCPUs (AMD EPYC, Intel Xeon).", "r²SCAN relaxations of one site, in our DFT code, 2 runs (107 to 108 atoms): 117 to 212 s each on 8 vCPUs (AMD EPYC, AMD EPYC 9755)."]}